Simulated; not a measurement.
{"formula": "La2FeGa6", "space_group": "Fm-3m", "property": "Bader charges", "method": {"name": "r²SCAN, with Bader's analysis of the density", "program": "our DFT code", "known_error": "In our tests on over 100 crystals, our DFT code's and VASP's mean charges of an element differed by 0.01 e in the median, and by about 0.3 e at most, in perchlorates, where our DFT code's match a calculation with all the electrons."}, "notes": ["A Bader charge is not an oxidation state: in a salt it's usually smaller, and in an alloy it also counts how the atoms share the space.", "Our own script averages the atoms' charges, and gives any maximum of the density on a bond between two like atoms of a non-metal or metalloid to those atoms.", "Electrons between the atoms, as in an electride, count as an atom's unless the density has a maximum there.", "The remaining notes are on the crystal's structure and ground state.", "r²SCAN puts the magnetic metals Cr, Fe and Co too low in energy beside many of their compounds, so one that has been made can seem unstable, most of all where that element is among its competing phases.", "r²SCAN can give a metal moments that are too large, or that the real one lacks, and can choose the wrong order."], "values": {"mean_charges_e": {"La": 1.36, "Fe": 0.08, "Ga": -0.47}, "mean_basin_volumes_Å3": {"La": 22.1, "Fe": 15.3, "Ga": 20.2}}, "structure": {"cell": {"a": 8.969}, "sites": [["La", "8c", 0.25, 0.25, 0.25], ["Fe", "4a", 0, 0, 0], ["Ga", "24e", 0.2836, 0, 0]], "relaxed_in": "r²SCAN", "starting_structure": "a guess, made by putting other elements into a known structure and scaling its cell"}, "ground_state": {"method": "r²SCAN", "program": "our DFT code", "energy_above_hull_meV_per_atom": 59, "magnetic_order": "ferromagnetic"}, "run_times": {"this_property": ["Our DFT code, r²SCAN single point with Bader charges (9 atoms, 8×8×8 k-mesh, spin-polarised): 39 s on 4 vCPUs (AMD EPYC)."]}}